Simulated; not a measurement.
{"formula": "La2Ni4Sn3Ge", "space_group": "P-4m2", "property": "electric field gradients and quadrupole couplings", "method": {"name": "r²SCAN", "program": "our DFT code", "known_error": "In our tests on 74 crystals, 83 quadrupole couplings of various elements lay typically 10% from the measured ones, and within 25% four times in five, though small ones can be far off."}, "notes": ["The gradients are for atoms at rest. Vzz is the tensor's principal value of largest size. A coupling is the size of eQVzz/h, for the isotope's tabulated quadrupole moment Q (Stone, IAEA, INDC(NDS)-0833, 2021). A site's number counts its element's sites in the structure's order.", "Spin–orbit coupling is left out, which can move the gradients at and beside Sn. In our tests it moved some heavy elements' by next to nothing, and Bi's in Bi₂Se₃ by over half."], "caution": "Some of these results are doubtful; see the notes after them.", "structure": {"cell": {"a": 4.415, "c": 10.041}, "sites": [["La", "2g", 0, 0.5, 0.2492], ["Ni", "1a", 0, 0, 0], ["Ni", "1b", 0.5, 0.5, 0], ["Ni", "2g", 0, 0.5, 0.6175], ["Sn", "1c", 0.5, 0.5, 0.5], ["Sn", "2g", 0, 0.5, 0.8729], ["Ge", "1d", 0, 0, 0.5]], "relaxed_in": "r²SCAN", "starting_structure": "a calculated one from the Alexandria database"}, "values": {"sites": {"La": {"Vzz_1e21_V_per_m2": 2.66, "asymmetry": 0.45, "Vzz_axis": "along c (towards a neighbouring Ni)", "isotope": "139La", "quadrupole_coupling_size_MHz": 13.3, "highest_NQR_line_MHz": 2.78}, "Ni1": {"Vzz_1e21_V_per_m2": 0.08, "asymmetry": 0.0, "isotope": "61Ni", "quadrupole_coupling_size_MHz": 0.323, "highest_NQR_line_MHz": 0.162}, "Ni2": {"Vzz_1e21_V_per_m2": -0.06, "asymmetry": 0.0, "isotope": "61Ni", "quadrupole_coupling_size_MHz": 0.229, "highest_NQR_line_MHz": 0.114}, "Ni3": {"Vzz_1e21_V_per_m2": -1.77, "asymmetry": 0.69, "isotope": "61Ni", "quadrupole_coupling_size_MHz": 6.95, "highest_NQR_line_MHz": 3.74}, "Sn1": {"Vzz_1e21_V_per_m2": -14.3, "asymmetry": 0.0}, "Sn2": {"Vzz_1e21_V_per_m2": 2.57, "asymmetry": 0.03}, "Ge": {"Vzz_1e21_V_per_m2": -8.45, "asymmetry": 0.0, "isotope": "73Ge", "quadrupole_coupling_size_MHz": 40.1, "highest_NQR_line_MHz": 6.68}}}, "ground_state": {"method": "r²SCAN", "program": "our DFT code", "energy_above_hull_meV_per_atom": 33, "magnetic_order": "none"}, "notes_on_the_results": {"notes": ["The gradient at Ni1, Ni2 and Ni3 is less sure than the known error says. In our repeats of gradients over 0.3 × 10²¹ V/m² that passed our other checks, our DFT code's and VASP's sizes differed by over a quarter at 17 of 48 sites of Ni and 12 of 44 of Ir, against 4% of all others.", "At Ni1, Ni2, Ni3, Sn1, Sn2 and Ge, a coarser mesh of k-points may change the gradient by up to a quarter, or by 0.04 × 10²¹ V/m² where it is small."]}, "run_times": {"this_property": ["Our DFT code, r²SCAN single point with electric field gradients (10 atoms, 2,028 k-points): 43 s on 16 vCPUs (AMD EPYC).", "Our DFT code, r²SCAN single point with electric field gradients (10 atoms, 968 k-points): 86 s on 4 vCPUs (AMD EPYC).", "Together these used 17 vCPU-minutes."]}}